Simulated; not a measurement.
{"formula": "MnFe3B4", "space_group": "Pmm2", "property": "orbital make-up of the electronic states", "method": {"name": "r²SCAN, with Löwdin's projections of the states", "program": "our DFT code", "known_error": "In our tests on 61 crystals, our DFT code and VASP agreed within 0.05 eV on a centre and 1 point on a share nine times in ten, but another choice of orbitals often changes a share by 10 to 60% of itself, and typically moves a centre by 0.1 eV, or by 0.3 for an early metal's d and 0.7 for a metal's p."}, "notes": ["Our DFT code projects the states on free atoms' orbitals, made orthogonal by Löwdin's method, and our own script averages over energy, so counts and shares are approximate.", "A shell's centre is the mean energy of the middle 80% of its filled states, over all its element's atoms, and its marks are the means around their 10% and 90% points. Its count includes its share of the bonds, so a formally empty shell has one too.", "Energies are from the Fermi level, and states are counted down to −12 eV, or −17 for B 2p. A shell may have gaps between its marks, so its centre is a mean and needn't be a level. Weight in a distant band can pull a mark far out, and the centre too.", "Densities of states are of both spins, and are converged to about 5%, except beside narrow peaks and in dips. Those at the Fermi level are averaged over about 0.1 eV, so beside a steep edge they take in its tail.", "The rest of the states lies in shells that aren't named, such as most elements' outer s, or in no orbital, as between the atoms. Most metals' empty p shells aren't projected on, so their neighbours' counts and shares take in part of that weight.", "The remaining notes are on the crystal's structure and ground state.", "r²SCAN puts the magnetic metals Cr, Fe and Co too low in energy beside many of their compounds, so one that has been made can seem unstable, most of all where that element is among its competing phases.", "r²SCAN can give a metal moments that are too large, or that the real one lacks, and can choose the wrong order."], "values": {"filled_shells": {"Mn 3d": {"electrons_per_atom": 5.8, "centre_eV": -2.92, "lower_mark_eV": -5.9, "upper_mark_eV": -0.9}, "Fe 3d": {"electrons_per_atom": 6.7, "centre_eV": -3.19, "lower_mark_eV": -5.9, "upper_mark_eV": -1.0}, "B 2p": {"electrons_per_atom": 2.7, "centre_eV": -5.69, "lower_mark_eV": -10.2, "upper_mark_eV": -2.4}}, "states_at_the_fermi_level_per_eV_per_atom": 0.42, "mean_states_per_eV_per_atom_in_ranges_from_the_fermi_level": {"−1.5 to 0 eV": 0.41, "−0.3 to 0 eV": 0.41, "0 to 0.3 eV": 0.43, "0 to 1.5 eV": 0.59}, "shares_at_the_fermi_level_percent": {"Fe 3d": 64, "Mn 3d": 17, "B 2p": 15, "the rest": 4}, "states_at_the_fermi_level_per_eV_per_atom_of_its_element": {"Mn 3d": 0.58, "Fe 3d": 0.73, "B 2p": 0.13}}, "structure": {"cell": {"a": 2.926, "b": 2.935, "c": 7.627}, "sites": [["Mn", "1a", 0, 0, 0], ["Fe", "1b", 0, 0.5, 0.4998], ["Fe", "1c", 0.5, 0, 0.2937], ["Fe", "1d", 0.5, 0.5, 0.7914], ["B", "1a", 0, 0, 0.7121], ["B", "1b", 0, 0.5, 0.2133], ["B", "1c", 0.5, 0, 0.5802], ["B", "1d", 0.5, 0.5, 0.0807]], "relaxed_in": "r²SCAN", "starting_structure": "a guess, made by putting other elements into another crystal's structure, and relaxing or resizing it with learned potentials"}, "ground_state": {"method": "r²SCAN", "program": "our DFT code", "energy_above_hull_meV_per_atom": 2, "magnetic_order": "ferromagnetic"}, "notes_on_the_results": {"notes": ["Within 1.5 eV of the Fermi level the density of states, per eV and atom and averaged over about 0.1 eV, is highest (0.80) at +1.30 eV. Within 1.5 eV of the Fermi level it is lowest (0.33) at −0.80 eV."]}, "run_times": {"this_property": ["Our DFT code, r²SCAN single point with density of states (8 atoms, 720 k-points, 4,356-point k-mesh for the density of states, spin-polarised): 52 s on 16 vCPUs (AMD EPYC)."]}}